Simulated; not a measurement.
{"formula": "BaHo2NiO5", "space_group": "Immm", "property": "altermagnetism and spin splitting", "method": {"name": "r²SCAN+U (U = 2.4 eV on Ni)", "program": "our DFT code", "known_error": "Its classing of a given order agreed with a second analysis for all 137 antiferromagnets in our tests, so it is as sure as the calculated order and structure."}, "notes": ["The class leaves out the moments of the 4f electrons that are held in the core, and so holds only while those have no order of their own.", "The remaining notes are on the crystal's structure and ground state.", "Ho is calculated as trivalent, with its 4f electrons held in the core, so their moment and levels are left out. Its PAW file is pslibrary's, regenerated with an added f projector that was set by agreement with VASP.", "In our tests on oxides of divalent Mn or Ni, the gap in r²SCAN with a U was mostly too narrow, by up to 1.8 eV.", "r²SCAN+U can choose the wrong magnetic order, or give one to a crystal that really has none."], "structure": {"cell": {"a": 3.756, "b": 5.73, "c": 11.287}, "sites": [["Ba", "2a", 0, 0, 0], ["Ho", "4j", 0.5, 0, 0.297], ["Ni", "2c", 0.5, 0.5, 0], ["O", "2d", 0.5, 0, 0.5], ["O", "8l", 0, 0.2398, 0.3497]], "relaxed_in": "r²SCAN+U (U = 2.4 eV on Ni)", "starting_structure": "a measured one from the Crystallography Open Database"}, "values": {"is_altermagnet_without_4f_moments": false, "largest_spin_moment_within_a_sphere_without_4f_moments_μB": 1.6}, "ground_state": {"method": "r²SCAN+U", "program": "our DFT code", "energy_above_hull_meV_per_atom": 9, "magnetic_order_without_4f_moments": "antiferromagnetic"}, "notes_on_the_results": {"notes": ["In the calculated order, spins are opposed in all of the Ni–Ni pairs at 3.76 Å. The real crystal's pattern can be another.", "It isn't an altermagnet, since a translation takes one spin's atoms to the other's, which makes the two spins' bands the same at every k-point. None of the orders that were searched is one."]}}